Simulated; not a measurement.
{"formula": "La2CdB10O19", "space_group": "C2", "property": "refractive index and optical absorption", "method": {"name": "r²SCAN by independent particles, moved to HSE06's gap, without excitons, local fields, phonons or spin–orbit coupling", "program": "dft", "known_error": "In our tests on 54 crystals with direct gaps over 1.2 eV, it missed the refractive index measured below the gap by 3% on average, while Abbe numbers were about a quarter too high, and absorption near the edge was often only half the measured."}, "notes": ["r²SCAN misplaces the f levels of La, so the transitions from or to them are unreliable.", "The onsets share the error of HSE06's gap. In our tests on 19 crystals other than halides to which it gave over 6 eV, HSE06 missed the measured gap, mostly an edge of absorption, by 0.65 eV on average, and was usually too narrow.", "The remaining notes are on the crystal's structure and ground state.", "The gap in r²SCAN is typically 20 to 30% too narrow, by our tests."], "structure": {"cell": {"a": 11.077, "b": 6.566, "c": 9.066, "beta": 91.43}, "sites": [["La", "4c", 0.1637, 0, 0.6387], ["Cd", "2a", 0, 0.1902, 0], ["B", "4c", 0.0367, 0.6764, 0.3354], ["B", "4c", 0.0653, 0.3081, 0.3721], ["B", "4c", 0.1169, 0.4386, 0.7717], ["B", "4c", 0.1707, 0.9885, 0.288], ["B", "4c", 0.2337, 0.9784, 0.0237], ["O", "2b", 0, 0.2353, 0.5], ["O", "4c", 0.0187, 0.2894, 0.755], ["O", "4c", 0.0687, 0.8768, 0.3609], ["O", "4c", 0.0748, 0.6445, 0.7238], ["O", "4c", 0.1088, 0.5224, 0.3853], ["O", "4c", 0.1451, 0.0042, 0.1294], ["O", "4c", 0.1488, 0.4426, 0.9292], ["O", "4c", 0.1755, 0.188, 0.3606], ["O", "4c", 0.1991, 0.9965, 0.8825], ["O", "4c", 0.219, 0.3758, 0.6829]], "relaxed_in": "r²SCAN", "starting_structure": "a guess, made by putting other elements into another crystal's structure, and relaxing or resizing it with learned potentials"}, "values": {"refractive_index_at_long_wavelengths": 1.7, "electronic_permittivity": 2.9, "refractive_index_at_589_nm": 1.72, "refractive_index_at_589_nm_by_polarisation": {"along b": 1.69, "at 38° from a": 1.71, "at 40° from c": 1.75}, "birefringence_at_long_wavelengths": 0.058, "birefringence_at_589_nm": 0.061, "abbe_number": 68, "onset_of_direct_absorption_at_1_per_μm_eV": 6.72, "onset_above_band_gap_eV": 0.06, "onset_of_direct_absorption_at_10_per_μm_eV": 6.9, "direct_absorption_at_589_nm_per_μm": 0, "efficiency_of_an_ideal_solar_cell_0.5_μm_thick_by_direct_absorption_percent": 0.0}, "ground_state": {"method": "r²SCAN", "program": "dft", "energy_above_hull_meV_per_atom": 0, "magnetic_order": "none"}, "notes_on_the_results": {"notes": ["Every transition is moved up by 1.27 eV, which makes the least direct gap 6.66 eV, as in HSE06. That is also its band gap.", "The transition across r²SCAN's least direct gap, at Γ, is weak: its Kane energy 2|p|²/m is 0.12 eV, as a mean over polarisations. The first transition at that point whose mean Kane energy is 1 eV or more lies 1.34 eV higher.", "The polarisations' onsets lie close together: their spread, from where one reaches 1 per μm to where all do, is 0.05 eV.", "Up to 14 eV, the mean ε₂, smoothed by 0.1 eV, has peaks of 0.93 at 7.1 eV, 2.4 at 9.2 eV and 2.7 at 10.5 eV."]}, "run_times": {"this_property": ["HSE06 single point with band energies (32 atoms, 18 k-points, bands at 4 k-points): 43 s on 16 vCPUs (Intel Xeon).", "r²SCAN single point with independent-particle optics (32 atoms, 63 k-points, 197 bands, k·p interpolation between the k-points): 96 s on 16 vCPUs (Intel Xeon).", "r²SCAN single point with independent-particle optics (32 atoms, 63 k-points, 1 k-point for the optics, 77 empty bands): 33 s on 16 vCPUs (Intel Xeon).", "Together these used 46 vCPU-minutes."]}}